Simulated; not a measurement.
{"formula": "Nb2MoSn", "space_group": "P4_2/mmc", "property": "electron–phonon coupling and superconductivity", "method": {"name": "Harmonic phonons and their coupling to the electrons by linear response in PBEsol, with spin–orbit coupling, and then the isotropic Eliashberg equations, with an assumed μ* of 0.13, the conventional value (arXiv:cond-mat/9604124), which we take at the phonons' root mean square energy", "program": "dft", "known_error": "In our tests on 11 heavy superconductors it gave 0.4 to 3.4 times the measured transition temperatures, and typically 0.8 times."}, "notes": ["The mesh of phonons stands for a supercell 16 Å wide. The electrons' smearing of 0.4 eV, with which the phonons were calculated, can hide a weak charge-density wave. For the sums over the Fermi surface, the phonons and their coupling were interpolated onto a much denser mesh.", "Our own script gets the gap at 0 K, which is Δ and not 2Δ, from the isotropic transition by Mitrović's fit, the coherence length from that gap, and the penetration depth from λ and the plasma energy, as means over directions for a crystal without defects.", "It's in PBEsol since we don't run r²SCAN's linear response with spin–orbit coupling."], "caution": "Some of these results are doubtful; see the notes after them.", "structure": {"cell": {"a": 5.218, "c": 5.24}, "sites": [["Nb", "4j", 0.2504, 0, 0], ["Mo", "2f", 0.5, 0.5, 0.25], ["Sn", "2c", 0, 0.5, 0]], "relaxed_in": "r²SCAN", "starting_structure": "a guess, made by putting other elements into another crystal's structure, and relaxing or resizing it with learned potentials"}, "values": {"electron_phonon_coupling_lambda": 0.43, "lambda_by_the_element_that_moves": {"Nb": 0.25, "Mo": 0.1, "Sn": 0.08}, "three_lowest_branches_share_of_lambda_percent": 15, "most_strongly_coupled_share_of_the_zone_that_gives_half_of_lambda_percent": 27, "superconducting_temperature_K": 0.63, "superconducting_temperature_at_other_mu_star_K": {"0.10": 1.3, "0.16": 0.24}, "superconducting_temperature_anisotropic_K": 0.74, "superconducting_temperature_by_mcmillans_formula_K": 0.72, "superconducting_temperature_by_allen_and_dynes_formula_K": 0.73, "superconducting_gap_meV": 0.096, "london_penetration_depth_nm": 110, "coherence_length_nm": 410, "sommerfeld_coefficient_with_phonon_enhancement_mJ_per_K2_per_mol_of_formula_units": 6.5, "states_of_both_spins_at_fermi_level_per_eV_per_atom": 0.48, "plasma_energy_eV": 2.2, "root_mean_square_fermi_speed_1e6_m_per_s": 0.27, "coupling_weighted_logarithmic_mean_phonon_energy_meV": 19, "coupling_weighted_root_mean_square_phonon_energy_meV": 21, "lambda_times_mean_square_phonon_energy_meV2": 200, "phonon_energy_below_which_half_of_lambda_lies_meV": 21, "highest_phonon_energy_meV": 33}, "ground_state": {"method": "r²SCAN", "program": "dft", "energy_above_hull_meV_per_atom": 0, "magnetic_order": "none"}, "notes_on_the_results": {"notes": ["The values aren't for the structure given, but for the one to which it relaxes again in PBEsol without spin–orbit coupling, where its volume is 2.3% smaller.", "The anisotropic transition temperature is from equations that let the gap vary over the Fermi surface, and follow the density of states away from the Fermi level. At a quarter of that temperature, the middle 90% of the states at the Fermi level have gaps of 0.055 to 0.139 meV, a spread of 84% of their mean. With a transition under 1 K, that spread is unsure, and isn't among the values.", "With an eighth of the points on the mesh for the Fermi surface, λ comes out 3% lower, and the transition 0.1 K lower. The full mesh's density of states is within 3% of the converged one. The phonons' own mesh wasn't refined. The phonons were calculated directly at none of the wavevectors that would double the primitive cell, so an instability there could be missed."]}, "run_times": {"this_property": ["PBEsol single point, 2 runs (8 atoms): 6 s (54 k-points) and 15 s (600 k-points) on 4 vCPUs (Intel Xeon).", "PBEsol relaxation (8 atoms, 250 k-points, 5 steps): 15 s on 4 vCPUs (Intel Xeon).", "PBEsol+SOC DFPT electron–phonon coupling with its ground state, Boltzmann resistivity and Eliashberg equations (8 atoms, 6×6×6 k-mesh, 3×3×3 q-mesh, 16×16×16 fine k- and q-mesh): 41 min on 60 vCPUs (Intel Xeon).", "Together these used 41 vCPU-hours."]}}